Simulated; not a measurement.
{"formula": "Ti5Al2Sn", "space_group": "I4/mcm", "property": "Bader charges", "method": {"name": "r²SCAN, with Bader's analysis of the density", "program": "our DFT code", "known_error": "In our tests on over 100 crystals, our DFT code's and VASP's mean charges of an element differed by 0.01 e in the median, and by about 0.3 e at most, in perchlorates, where our DFT code's match a calculation with all the electrons."}, "notes": ["Sites are numbered by element in the order of the structure's list, and are given only where an element's atoms differ by 0.05 e or more.", "A range is over the atoms of one site, which the magnetic order or its distortion makes unlike.", "A Bader charge is not an oxidation state: in a salt it's usually smaller, and in an alloy it also counts how the atoms share the space.", "Our own script averages the atoms' charges, and gives any maximum of the density on a bond between two like atoms of a non-metal or metalloid to those atoms.", "Electrons between the atoms, as in an electride, count as an atom's unless the density has a maximum there.", "The values leave out spin–orbit coupling.", "The remaining notes are on the crystal's structure and ground state.", "r²SCAN can give a metal moments that are too large, or that the real one lacks, and can choose the wrong order."], "caution": "The crystal's structure or ground state is in some doubt; see the notes after the results.", "structure": {"cell": {"a": 7.022, "c": 11.403}, "sites": [["Ti", "4c", 0, 0, 0], ["Ti", "16l", 0.1582, 0.6582, 0.155], ["Al", "8h", 0.3636, 0.8636, 0], ["Sn", "4a", 0, 0, 0.25]], "relaxed_in": "r²SCAN", "starting_structure": "a calculated one from the Alexandria database"}, "values": {"mean_charges_e": {"Ti": 0.83, "Al": -1.17, "Sn": -1.82}, "charges_of_unlike_sites_e": {"Ti1": 0.94, "Ti2": {"from": 0.76, "to": 0.84}}, "mean_basin_volumes_Å3": {"Ti": 13.8, "Al": 21.3, "Sn": 28.8}}, "ground_state": {"method": "r²SCAN", "program": "our DFT code", "energy_above_hull_meV_per_atom": 74, "magnetic_order": "ferrimagnetic", "kind_of_order_is_decided_in_this_method": false}, "notes_on_the_results": {"notes": ["The remaining notes are on the crystal's structure and ground state.", "Another structure of this formula, one from Alexandria in space group I4/mmm, lies 62 meV per atom below the crystal.", "The magnetic order is undecided, since the lowest states are too close to rank with confidence.", "In its magnetic order, a distortion strains the crystal by up to 0.6% and shifts atoms by up to 0.07 Å, which is averaged out in the structure that is given."]}, "run_times": {"this_property": ["Our DFT code, r²SCAN single point with Bader charges (16 atoms, 300 k-points, spin-polarised): 1.9 min on 16 vCPUs (Intel Xeon)."]}}